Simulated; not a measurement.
{"formula": "C8H34Al2N6O16P4", "space_group": "P-1", "property": "refractive index and optical absorption", "method": {"name": "r²SCAN+rVV10 by independent particles, moved to HSE06's gap, without excitons, local fields, phonons or spin–orbit coupling", "program": "dft", "known_error": "In our tests on 54 crystals with direct gaps over 1.2 eV, it missed the refractive index measured below the gap by 3% on average, while Abbe numbers were about a quarter too high, and absorption near the edge was often only half the measured."}, "notes": ["Local fields would lower the index and the absorption most for light polarised perpendicular to its chains.", "The onsets share the error of HSE06's gap. In our tests on 19 crystals other than halides to which it gave over 6 eV, HSE06 missed the measured gap, mostly an edge of absorption, by 0.65 eV on average, and was usually too narrow.", "The remaining notes are on the crystal's structure and ground state.", "The gap in r²SCAN+rVV10 is typically 20 to 30% too narrow, by our tests."], "structure": {"cell": {"a": 8.529, "b": 8.926, "c": 9.163, "alpha": 97.94, "beta": 116.45, "gamma": 99.35}, "sites": [["N", "2i", 0.0535, 0.2362, 0.0335], ["N", "2i", 0.2035, 0.083, 0.478], ["N", "2i", 0.2311, 0.643, 0.4546], ["H", "2i", -0.0018, 0.4492, 0.0959], ["H", "2i", 0.017, 0.1154, 0.6504], ["H", "2i", 0.0336, 0.3364, 0.244], ["H", "2i", 0.0796, 0.8255, 0.0317], ["H", "2i", 0.075, 0.934, 0.6565], ["H", "2i", 0.0906, 0.2716, 0.9468], ["H", "2i", 0.0981, 0.6463, 0.3782], ["H", "2i", 0.128, 0.1593, 0.0909], ["H", "2i", 0.2282, 0.0672, 0.3752], ["H", "2i", 0.2213, 0.2025, 0.5222], ["H", "2i", 0.2255, 0.546, 0.5072], ["H", "2i", 0.2945, 0.0374, 0.5699], ["H", "2i", 0.2722, 0.7021, 0.2586], ["H", "2i", 0.299, 0.7446, 0.5505], ["H", "2i", 0.3364, 0.4657, 0.1678], ["H", "2i", 0.357, 0.3951, 0.3435], ["H", "2i", 0.4653, 0.6772, 0.4262], ["Al", "2i", 0.4703, 0.7448, 0.001], ["C", "2i", 0.0136, 0.0024, 0.4239], ["C", "2i", 0.0823, 0.3751, 0.1602], ["C", "2i", 0.2821, 0.461, 0.2555], ["C", "2i", 0.3199, 0.6289, 0.3474], ["P", "2i", 0.2541, 0.4193, 0.7553], ["P", "2i", 0.3911, 0.0253, 0.1598], ["O", "2i", 0.1058, 0.36, 0.7978], ["O", "2i", 0.1908, 0.381, 0.5676], ["O", "2i", 0.2364, 0.0354, 0.1986], ["O", "2i", 0.3253, 0.5999, 0.8201], ["O", "2i", 0.3459, 0.8517, 0.0625], ["O", "2i", 0.3777, 0.1288, 0.0329], ["O", "2i", 0.4152, 0.3447, 0.8404], ["O", "2i", 0.4219, 0.9279, 0.6894]], "relaxed_in": "r²SCAN+rVV10", "starting_structure": "a measured one from the Crystallography Open Database"}, "values": {"refractive_index_at_long_wavelengths": 1.55, "electronic_permittivity": 2.39, "refractive_index_at_589_nm": 1.56, "birefringence_at_long_wavelengths": 0.008, "birefringence_at_589_nm": 0.008, "abbe_number": 82, "onset_of_direct_absorption_at_1_per_μm_eV": 7.72, "onset_above_band_gap_eV": 0.56, "onset_of_direct_absorption_at_10_per_μm_eV": 8.84, "direct_absorption_at_589_nm_per_μm": 0, "efficiency_of_an_ideal_solar_cell_0.5_μm_thick_by_direct_absorption_percent": 0.0}, "ground_state": {"method": "r²SCAN+rVV10", "program": "dft", "energy_above_hull_meV_per_atom": 52, "magnetic_order": "none"}, "notes_on_the_results": {"notes": ["Every transition is moved up by 1.27 eV, which makes the least direct gap 7.20 eV, as in HSE06. The band gap in HSE06 is 7.16 eV, and without phonons nothing is absorbed between the two.", "The transition across r²SCAN+rVV10's least direct gap, at Γ, is weak: its Kane energy 2|p|²/m is 0.02 eV, as a mean over polarisations. The first transition at that point whose mean Kane energy is 1 eV or more lies 1.55 eV higher.", "Direct absorption that is under 1 per μm, but can still matter in a thick piece, begins at the least direct gap of 7.20 eV.", "Some polarisation reaches 1 per μm at 7.63 eV, and at 7.79 eV all of them do, a spread of 0.16 eV. The first polarisation lies at 34° from c and the last at 31° from c, 63° apart."]}, "run_times": {"this_property": ["HSE06 single point with band energies (70 atoms, 12 k-points, bands at 6 k-points): 33 s on 32 vCPUs (AMD EPYC).", "r²SCAN+rVV10 single point with independent-particle optics, 2 runs (70 atoms, 36 k-points): 41 s (1 k-point for the optics, 115 empty bands) and 15 min (164 empty bands) on 16 vCPUs (AMD EPYC).", "Together these used 4.6 vCPU-hours."]}}